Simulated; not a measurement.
{"formula": "Y6RhTe2", "space_group": "P-62m", "property": "magnetic ground state among collinear orders", "method": {"name": "r²SCAN+rVV10", "program": "dft", "known_error": "On metals with no moment on V to Ni or in an f shell in our tests, it told rightly whether a magnet has a net moment or is an antiferromagnet in 4 of 7, gave moments to 7 of 18 that have no magnetic order, and made weak magnets' moments several times too large. Its competing phases and elements may have used any of our builds. Put on one zero, their energies agreed within 0.13 meV per atom in nine of ten, but about one magnetic run in fifty ended in another state."}, "notes": ["The moments are spins alone, and a site's is that within a sphere whose radius is about 0.4 of its atom's shortest bond.", "A label such as Y1 counts that element's sites, in the structure's order.", "The values with spin–orbit coupling rest on a further run, with no atom moved and the spins started along c. All the others leave it out."], "caution": "Some of these results are doubtful; see the notes after them.", "structure": {"cell": {"a": 8.331, "c": 3.993}, "sites": [["Y", "3f", 0.399, 0, 0], ["Y", "3g", 0.759, 0, 0.5], ["Rh", "1a", 0, 0, 0], ["Te", "2d", "1/3", "2/3", 0.5]], "relaxed_in": "r²SCAN+rVV10", "starting_structure": "a calculated one from the Alexandria database"}, "values": {"magnetic_order": "ferromagnetic", "kind_of_order_is_decided_in_this_method": false, "net_moment_μB_per_formula_unit": 0.88, "magnetisation_T": 0.043, "site_moments_μB": {"Y1": 0.07, "Y2": 0.04, "Rh": 0.06}, "spin_polarisation_at_fermi_level_percent": -11, "with_spin_orbit": {"net_spin_moment_μB_per_formula_unit": 0.93}, "without_it_on_the_same_k_points": {"net_spin_moment_μB_per_formula_unit": 0.93}, "list_of_orders": [{"order": "parallel spins", "energy_meV_per_magnetic_atom": 0}, {"order": "no moments", "energy_meV_per_magnetic_atom": 3.1}]}, "ground_state": {"method": "r²SCAN+rVV10", "program": "dft", "energy_above_hull_meV_per_atom": 16}, "notes_on_the_results": {"notes": ["By their coarse meshes of k-points, the list's energies can be several meV off.", "The polarisation is averaged over about 0.1 eV, and is negative since it favours the minority spin.", "Another structure of this formula, one from the Materials Project in space group Pnma, lies 12 meV per atom below the crystal.", "The magnetic order is undecided, since the lowest states are too close to rank with confidence. One of them has no moments, and the values are for another. The pairs that Te bridges at over 140° are Y–Te–Y at 6.11 Å (142°). DFT often gives a metal weak moments that the real one lacks, so this one's may not be real.", "No state is clearly lower than this one, of those found from seven collinear starts. The list's distances and energies, per Y or Rh atom, are from rougher runs with fewer k-points, on the structure relaxed from parallel spins. With the full k-points, and relaxed only where that promised a gain, the best other state lies 2.7 meV per Y or Rh atom higher. One rougher run, whose opposed spins are slight within the atomic spheres, ended 1.2 meV per Y or Rh atom above parallel spins, and isn't counted among the other states."]}}